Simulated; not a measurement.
{"formula": "CuAuO2", "space_group": "I4_122", "property": "orbital make-up of the electronic states", "method": {"name": "r²SCAN, with Löwdin's projections of the states", "program": "our DFT code", "known_error": "In our tests on 61 crystals, our DFT code and VASP agreed within 0.05 eV on a centre and 1 point on a share nine times in ten, but another choice of orbitals often changes a share by 10 to 60% of itself, and typically moves a centre by 0.1 eV, or by 0.3 for an early metal's d and 0.7 for a metal's p."}, "notes": ["Our DFT code projects the states on free atoms' orbitals, made orthogonal by Löwdin's method, and our own script averages over energy, so counts and shares are approximate.", "A shell's centre is the mean energy of the middle 80% of its filled states, over all its element's atoms, and its marks are the means around their 10% and 90% points. Its count includes its share of the bonds, so a formally empty shell has one too.", "What a shell has below the lowest energy that is counted, as in the 2s bands of N, O and F, is left out, so its count can be short.", "Energies are from the Fermi level, and states are counted down to −12 eV. A shell may have gaps between its marks, so its centre is a mean and needn't be a level. Weight in a distant band can pull a mark far out, and the centre too.", "Densities of states are of both spins, and are converged to about 5%, except beside narrow peaks and in dips. Those at the Fermi level are averaged over about 0.1 eV, so beside a steep edge they take in its tail.", "The rest of the states lies in shells that aren't named, such as most elements' outer s, or in no orbital, as between the atoms. Most metals' empty p shells aren't projected on, so their neighbours' counts and shares take in part of that weight.", "These states are calculated without spin–orbit coupling, which would split Au 5d.", "The remaining notes are on the crystal's structure and ground state.", "r²SCAN binds monovalent Cu in oxides too weakly against divalent Cu and the metal, by about 0.1 eV for each Cu atom in our test against measurement. So it makes Cu₂O unstable against CuO and Cu, though the real one is stable.", "Without a U, r²SCAN can turn an insulating oxide or halide with moments into a metal.", "r²SCAN can give a metal moments that are too large, or that the real one lacks, and can choose the wrong order."], "caution": "The crystal's structure or ground state is in some doubt; see the notes after the results.", "structure": {"cell": {"a": 4.386, "c": 10.628}, "sites": [["Cu", "4a", 0, 0, 0], ["Au", "4b", 0, 0, 0.5], ["O", "8f", 0.2273, 0.25, 0.125]], "relaxed_in": "r²SCAN", "starting_structure": "a calculated one from the Alexandria database"}, "values": {"filled_shells": {"Cu 3d": {"electrons_per_atom": 9.4, "centre_eV": -2.72, "lower_mark_eV": -5.1, "upper_mark_eV": -1.6}, "Au 5d": {"electrons_per_atom": 9.1, "centre_eV": -4.88, "lower_mark_eV": -7.7, "upper_mark_eV": -2.7}, "O 2p": {"electrons_per_atom": 5.0, "centre_eV": -5.55, "lower_mark_eV": -7.9, "upper_mark_eV": -2.1}}, "states_at_the_fermi_level_per_eV_per_atom": 0.36, "mean_states_per_eV_per_atom_in_ranges_from_the_fermi_level": {"−1.5 to 0 eV": 0.3, "−0.3 to 0 eV": 0.29, "0 to 0.3 eV": 0.45, "0 to 1.5 eV": 0.35}, "shares_at_the_fermi_level_percent": {"O 2p": 40, "Au 5d": 30, "Cu 3d": 23, "the rest": 8}, "states_at_the_fermi_level_per_eV_per_atom_of_its_element": {"Cu 3d": 0.33, "Au 5d": 0.43, "O 2p": 0.29}}, "ground_state": {"method": "r²SCAN", "program": "our DFT code", "energy_above_hull_meV_per_atom": 152, "magnetic_order": "ferrimagnetic", "kind_of_order_is_decided_in_this_method": false}, "notes_on_the_results": {"notes": ["Within 1.5 eV of the Fermi level the density of states, per eV and atom and averaged over about 0.1 eV, is highest (0.80) at +0.60 eV. It stays above half of that from +0.03 to +0.83 eV. Within 1.5 eV of the Fermi level it is lowest (0.031) at +1.25 eV.", "The remaining notes are on the crystal's structure and ground state.", "The crystal lies 152 meV per atom above another structure of this formula, one built by analogy with a form of AgCuO₂, in space group P6_3/mmc."]}, "run_times": {"this_property": ["Our DFT code, r²SCAN single point with density of states (8 atoms, 9×9×9 k-mesh, 16×16×16 k-mesh for the density of states, spin-polarised): 1.7 min on 16 vCPUs (Intel Xeon)."]}}